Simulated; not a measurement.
{"guest": "H", "face": "δ-Ni₂Si(100)", "about": "H in place of Si, from the face inwards. That bears on whether it gathers at the face of a growing film of Ni2Si, or is buried in it. The face was cut from the crystal with a = 5.02, b = 3.71, c = 7.04 Å, with Ni outermost.", "method": "Plane-wave PAW DFT in VASP 6.6.1, with its usual datasets at 450 eV. rev-vdW-DF2 made the structures, from the proposals of the learned potential PET-MAD. RPBE, BEEF-vdW and r²SCAN+rVV10 are single points on those, with all lengths scaled to each one's own lattice. The face is an ideal one, in a small cell with no other defect, and energies are electronic unless they say otherwise. The slab is Ni40Si20, 11.9 Å thick with its lowest 24 atoms held, in a cell of 0.52 nm² by 25.6 Å. Its k-mesh is 3×3 for structures and 4×5 shifted for energies, which are extrapolated from a Gaussian smearing of 0.2 eV, and have a dipole correction. The slab's runs have no spin, and each state was tested for a magnet from one start in rev-vdW-DF2. As the clean slab relaxed, an atom moved by 0.44 Å from the ideal cut. Against rev-vdW-DF2's, lengths are +1.2% in RPBE, +0.7% in BEEF-vdW, -0.9% in r²SCAN+rVV10. The guest is counted from ½ H2, in the gas, and the atom that it replaces from solid Si, which needn't be in equilibrium with this compound.", "search": "One Si atom was replaced in each of 3 of its planes. At each site, PET-MAD relaxed 32 starts up to 1.5 Å off the site, and DFT the lowest one or two that stayed within 2.4 Å of it and left the other atoms on theirs. Any structure in which whole planes of the film had slid was set aside, even if lower, since these values are for the unfaulted film. The guest may be lower between the atoms, on top of the face, or where a neighbour has filled the site, none of which is sought here, and nor is any barrier.", "known_errors": ["Our check against measurements, mostly quoted ones, had only lone atoms in pure metals, with no halogen and only two on a lattice site. It added the interstitials' zero-point energies. For the deepest H's energy against the enthalpy of solution in the bulk, in 14 cases (H), rev-vdW-DF2 was off by a mean 0.11 eV (24% of their mean size), and by 21% in the changes between them, which met our mark. The first figure is 42% in RPBE, 52% in BEEF-vdW and 23% in r²SCAN+rVV10. For the face's state against the deepest, beside the enthalpy of segregation, in 15 cases (C, S, Si and H), rev-vdW-DF2 was off by a mean 0.29 eV (23% of their mean size), and by 56% in the changes between them, which missed our mark. The first figure is 25% in RPBE, 25% in BEEF-vdW and 30% in r²SCAN+rVV10. Those on a lattice site were off by 0.70 eV (50%) and 0.75 eV (79%), against measurements that we had marked beforehand as weak.", "In random samples, the differences between a case's states and tops moved by a mean 0.01 eV (1% of their mean size) and at most 0.10 eV, in 174 cases, with two more k-points each way in rev-vdW-DF2. Lone atoms' formation energies then moved by a mean 0.01 eV (1% of their mean size) and at most 0.14 eV, in 171 cases. The Bader charges' grid wasn't tested.", "Our DFT code, a second code with its own datasets, differed on the energies between states and tops by a mean 0.02 eV (1% of their mean size) and at most 0.14 eV, in 122 cases, and in r²SCAN+rVV10 by a mean 0.02 eV (1% of their mean size) and at most 0.15 eV, in 122 cases. It didn't repeat the formation energies.", "On lattice sites, a larger slab moved those differences in rev-vdW-DF2 by a mean 0.11 eV (13% of their mean size) and at most 0.53 eV, in 18 cases, and the formation energies by a mean 0.09 eV (5% of their mean size) and at most 0.59 eV, in 20 cases.", "Between the atoms, a larger slab moved those differences in rev-vdW-DF2 by a mean 0.08 eV (4% of their mean size) and at most 0.37 eV, in 9 cases, and the formation energies by a mean 0.05 eV (4% of their mean size) and at most 0.20 eV, in 9 cases.", "With three times the starts, on the same potential, 1 of 119 states and 1 of 15 tops were new or over 0.05 eV lower."], "sites": [{"site_under_the_outermost_atoms_Å": 0.6, "the_guest_lies": "at the side of the vacancy, whose own cost these energies include", "formation_energy_eV": {"rev-vdW-DF2": 2.18, "RPBE": 2.15, "BEEF-vdW": 2.13, "r²SCAN+rVV10": 2.27, "range": "0.14 eV, 6% of their mean size", "signs": "agree"}, "energy_over_that_at_3.5_Å_eV": {"rev-vdW-DF2": 0.12, "RPBE": 0.12, "BEEF-vdW": 0.01, "r²SCAN+rVV10": 0.19, "range": "0.18 eV, 164% of their mean size", "signs": "too near zero to tell"}, "in_rev-vdW-DF2": {"move_off_the_site_Å": 1.46, "height_over_the_clean_face's_outermost_atoms_Å": 0.11, "nearest_neighbours_Å": {"Ni": [1.7, 1.79, 1.79]}, "bader_charge_e": -0.24, "largest_move_of_a_film_atom_Å": 0.17, "it_and_its_neighbours_Å": "H 0.00 0.00 0.11; Ni -0.86 -0.45 -1.28; Ni 0.85 -1.57 -0.05; Ni -0.81 1.59 -0.05"}}, {"site_under_the_outermost_atoms_Å": 3.1, "the_guest_lies": "at the side of the vacancy, whose own cost these energies include", "formation_energy_eV": {"rev-vdW-DF2": 2.34, "RPBE": 2.3, "BEEF-vdW": 2.37, "r²SCAN+rVV10": 2.42, "range": "0.12 eV, 5% of their mean size", "signs": "agree"}, "energy_over_that_at_3.5_Å_eV": {"rev-vdW-DF2": 0.29, "RPBE": 0.27, "BEEF-vdW": 0.25, "r²SCAN+rVV10": 0.33, "range": "0.08 eV, 28% of their mean size", "signs": "agree"}, "in_rev-vdW-DF2": {"move_off_the_site_Å": 1.12, "height_over_the_clean_face's_outermost_atoms_Å": -3.61, "nearest_neighbours_Å": {"Ni": [1.73, 1.81, 1.82, 1.82]}, "bader_charge_e": -0.15, "largest_move_of_a_film_atom_Å": 0.24, "it_and_its_neighbours_Å": "H 0.00 0.00 -3.61; Ni -1.11 -0.59 -2.41; Ni 0.60 0.32 -5.29; Ni 0.67 -1.68 -3.73; Ni -1.01 1.51 -3.73"}}, {"site_under_the_outermost_atoms_Å": 3.5, "the_guest_lies": "at the side of the vacancy, whose own cost these energies include", "formation_energy_eV": {"rev-vdW-DF2": 2.06, "RPBE": 2.03, "BEEF-vdW": 2.12, "r²SCAN+rVV10": 2.08, "range": "0.09 eV, 4% of their mean size", "signs": "agree"}, "in_rev-vdW-DF2": {"move_off_the_site_Å": 1.0, "height_over_the_clean_face's_outermost_atoms_Å": -3.33, "nearest_neighbours_Å": {"Ni": [1.73, 1.8, 1.86, 1.92, 1.93]}, "bader_charge_e": -0.18, "largest_move_of_a_film_atom_Å": 0.56, "it_and_its_neighbours_Å": "H 0.00 0.00 -3.33; Ni 1.30 -0.66 -2.39; Ni 0.64 -0.72 -4.85; Ni -0.96 0.50 -1.82; Ni 1.08 1.57 -3.57; Ni -1.00 -1.64 -3.13"}}], "doubts": ["Some of these results are doubtful; see the notes after them."], "notes_on_the_results": {"doubts": ["The clean slab may be a magnet, as its test with spin gave no usable energy."]}, "run_times": ["rev-vdW-DF2 single points on a crystal at several volumes in VASP, 2 runs (2 to 12 atoms): 395 to 1,033 s each on 16 vCPUs (AMD EPYC).", "RPBE single points on a crystal at several volumes in VASP, 2 runs (2 to 12 atoms): 23 to 621 s each on 16 vCPUs (AMD EPYC).", "BEEF-vdW single points on a crystal at several volumes in VASP, 2 runs (2 to 12 atoms): 395 to 1,097 s each on 16 vCPUs (AMD EPYC).", "r²SCAN+rVV10 single points on a crystal at several volumes in VASP, 2 runs (2 to 12 atoms): 367 to 1,146 s each on 16 vCPUs (AMD EPYC).", "a search with the learned potential PET-MAD, 4 runs (60 atoms): 48 to 71 s each on 16 vCPUs (AMD EPYC).", "rev-vdW-DF2 relaxation of a slab in VASP, with the learned potential PET-MAD choosing the steps, 8 runs (60 atoms): 621 to 1,276 s each on 16 vCPUs (AMD EPYC, Intel Xeon).", "rev-vdW-DF2 single point on a slab in VASP, with Bader's charges by critic2, 6 runs (60 atoms): 442 to 1,169 s each on 16 vCPUs (AMD EPYC).", "RPBE, BEEF-vdW and r²SCAN+rVV10 single points on a slab in VASP, 4 runs (60 atoms): 2,656 to 3,616 s each on 16 vCPUs (AMD EPYC, Intel Xeon).", "rev-vdW-DF2 test for spin in VASP, 4 runs (60 atoms): 5,845 to 13,053 s each on 16 vCPUs (AMD EPYC).", "rev-vdW-DF2 relaxation of a molecule, and its single points in four functionals, in VASP (2 atoms): 132 s on 16 vCPUs (AMD EPYC)."]}